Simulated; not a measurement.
{"formula": "ZnSnP2", "space_group": "I-42d", "property": "the elastic constants, and the bulk, shear and Young's moduli, in a hybrid", "method": {"name": "small strains in a hybrid, starting from the crystal as relaxed in B3LYP", "program": "dft", "run_in": "B3LYP", "as_run": ["The DFT code strained the relaxed crystal in B3LYP. Its stresses are corrected for a coarse k-mesh by runs of r²SCAN."], "in_general": "The crystal is strained slightly along each independent direction, in the hybrid that relaxed it and its own magnetic order. Each cell's atoms are relaxed on a coarse k-mesh, and r²SCAN's change of stress on a fine one corrects for that, except in a magnetic or correlated insulator, or where a strain nearly closes r²SCAN's gap. The moduli are Hill's means at 0 K. The DFT code relaxes the crystal and each strained cell's atoms, and gives the stresses. Our own scripts combine them and fit the constants."}, "notes": ["The DFT code strained the relaxed crystal in B3LYP. Its stresses are corrected for a coarse k-mesh by runs of r²SCAN."], "structure": {"cell": {"a": 5.752, "c": 11.5}, "sites": [["Zn", "4a", 0, 0, 0], ["Sn", "4b", 0, 0, 0.5], ["P", "8d", 0.2329, 0.25, 0.125]], "relaxed_in": "B3LYP", "starting_structure": "a calculated one from the Materials Project"}, "values": {"bulk_modulus_in_GPa": 64, "shear_modulus_in_GPa": 42, "Young's_modulus_in_GPa": 103}, "notes_on_the_results": {"notes": ["Elastic constants in GPa (atoms relaxed under strains of about 1%, x along a and y in the plane of a and b): C₁₁ = 102, C₁₂ = 43.8, C₁₃ = 44.4, C₃₃ = 104, C₄₄ = 53.8, C₆₆ = 52.9.", "A polycrystal, by Hill's mean: bulk modulus 63.7 GPa, shear modulus 42.0 GPa, Young's modulus 103 GPa, Poisson's ratio 0.23.", "Held at the hybrid's lattice and not its own, and with its atoms relaxed, r²SCAN gives a bulk modulus of 58.0 GPa and a shear modulus of 41.5 GPa."]}, "run_times": {"this_calculation": ["r²SCAN relaxation in a fixed cell for the elastic constants, 3 runs (8 atoms, 5×5×5 k-mesh): from 15 s (3 steps) to 29 s (5 steps) on 4 vCPUs (AMD EPYC), summing to 73 s.", "r²SCAN relaxation in a fixed cell for the elastic constants, 2 runs (8 atoms, 5×5×5 k-mesh, 5 steps): 25 s each on 16 vCPUs (AMD EPYC).", "B3LYP relaxation in a fixed cell for the elastic constants, 4 runs (8 atoms, 32 k-points, 2 steps): 72 s to 2.0 min each on 16 vCPUs, summing to 6.6 min.", "r²SCAN single point for the elastic constants, 8 runs (8 atoms): from 3 s (32 k-points) to 8 s (5×5×5 k-mesh) on 4 vCPUs (AMD EPYC), summing to 43 s.", "Together these used 2.1 vCPU-hours."]}}